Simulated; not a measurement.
{"formula": "K2SBr6", "space_group": "Fm-3m", "property": "electric field gradients and quadrupole couplings", "method": {"name": "r²SCAN+rVV10", "program": "dft", "known_error": "In our tests on 74 crystals, 83 quadrupole couplings of various elements lay typically 10% from the measured ones, and within 25% four times in five, though small ones can be far off."}, "notes": ["The gradients are for atoms at rest. Vzz is the tensor's principal value of largest size. A coupling is the size of eQVzz/h, for the isotope's tabulated quadrupole moment Q (Stone, IAEA, INDC(NDS)-0833, 2021).", "The remaining notes are on the crystal's structure and ground state.", "The gap of a halide in r²SCAN+rVV10 is typically 25 to 35% too narrow, by our tests."], "structure": {"cell": {"a": 10.194}, "sites": [["K", "8c", 0.25, 0.25, 0.25], ["S", "4a", 0, 0, 0], ["Br", "24e", 0.2445, 0, 0]], "relaxed_in": "r²SCAN+rVV10", "starting_structure": "a calculated one from the Alexandria database"}, "values": {"sites": {"K": {"Vzz_1e21_V_per_m2": 0.0}, "S": {"Vzz_1e21_V_per_m2": 0.0}, "Br": {"Vzz_1e21_V_per_m2": 52.3, "asymmetry": 0.0, "Vzz_axis": "along ⟨100⟩ (towards a neighbouring S)", "isotope": "79Br", "quadrupole_coupling_size_MHz": 391, "highest_NQR_line_MHz": 195}}}, "ground_state": {"method": "r²SCAN+rVV10", "program": "dft", "energy_above_hull_meV_per_atom": 22, "magnetic_order": "none"}, "notes_on_the_results": {"notes": ["Among the atoms of Br, Vzz lies along 3 different directions.", "By Löwdin's projections, Br's p orbital along the axis of Vzz holds 1.45 electrons, and the two across it 1.95 each on average. These counts move charge from anions to cations, so they compare only between sites with like neighbours, and to about 0.03 electron. In our tests such counts followed large changes of a gradient, but not always those of about 10%."]}, "run_times": {"this_property": ["r²SCAN+rVV10 single point with electric field gradients (9 atoms, 5×5×5 k-mesh): 11 s on 4 vCPUs (Intel Xeon).", "r²SCAN+rVV10 single point (9 atoms, 5×5×5 k-mesh): 13 s on 4 vCPUs (Intel Xeon).", "Together these used 96 vCPU-seconds."]}}